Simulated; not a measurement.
{"step": "Mo((CH3)3CN)Cl* → Mo((CH3)3CN)* + Cl*", "face": "Mo(110)", "about": "Part of a network of reactions for the thermal atomic layer deposition of Mo on itself. The slab was cut from the crystal at rev-vdW-DF2's lattice (a = 3.149 Å), and is 6.7 Å thick, with its lowest 50% of atoms held. In rev-vdW-DF2's tests of this slab with Cl, CO and an adatom, a finer k-mesh than the energies' moved an energy of adsorption by up to 0.03 eV (1.5%), a wider cell (where the site was the same) by 0.02 eV (0.8%), and more held layers by 0.02 eV (0.9%), where the percentages are of those energies' mean size. ", "method": "Plane-wave PAW DFT in our DFT code. rev-vdW-DF2 made the structures and vibrations, from starts that learned potentials proposed, and r²SCAN+rVV10, optB88-vdW and RPBE are single points on those structures. optB88-vdW is close kin to rev-vdW-DF2, so their agreement shows little, and RPBE has no dispersion, so it binds large fragments too weakly. A star marks what is adsorbed. Each fragment is alone in its cell on a clean face, where a film that grows is crowded and rough. Energies are electronic, with no zero-point energy unless they say so. The slab is Mo64, with its lowest 32 atoms held, in a cell of 1.12 nm² by 25 Å, with a dipole correction. Its k-mesh is 2×2 shifted for structures and 3×3 for energies, which are extrapolated from a Gaussian smearing of 0.2 eV. Each energy had a search for lower electronic states. rev-vdW-DF2's also tested for a magnet, and the other methods have spin only where it found one. Wavenumbers are with the slab held still, so by the reduced mass the stretch of a bond to one of its atoms is too low, by up to about half where that atom is much the lighter. Reactants and products are each at their lowest found, and apart, from runs that aren't among those timed here. Atoms count as bonded within 1.22 times the sum of their covalent radii plus 0.1 Å, and hollows of different stacking aren't told apart.", "search": "The learned potential PET-MAD began 18 scans and 40 guesses with the bonds half made, and refined the lowest, which it also tried at 24 other places. Another learned potential climbed from 32 copies of the lowest tops. DFT tried 3 of the lowest paths, and a lower one may exist. Moves between sites and conformers are taken to be faster than the step. One calculator jumped between all these structures, which is the likely cause of any warning on its trajectory's energy.", "known_errors": ["Against 15 barriers of small molecules on Ru, Rh, Ir and NiAl, derived from measurements (three are those of functionals that match molecular beams, one of them RPBE), the mean absolute error was 0.41 eV (46% of the mean size) in rev-vdW-DF2, 0.50 (55%) in r²SCAN+rVV10, 0.35 (39%) in optB88-vdW and 0.16 (18%) in RPBE. On average rev-vdW-DF2 put the 7 from the gas 0.56 eV (77%) too low, the 5 splittings on the surface 0.29 eV (31%) too low and the 3 recombinations 0.28 eV (22%) too high. In rev-vdW-DF2, 29 differences between them of over 0.2 eV (0.87 on average) were 58% off, and 86% had the right sign. So rev-vdW-DF2 missed our pass mark (0.2 eV and 25%, with differences under 50% off and 85% right in sign). RPBE met it. Trends between faces are barely tested. No measured case had a halogen, a precursor or a large ligand, or was on Mo or a silicide.", "In all 26 whole reactions that were checked against tabulated enthalpies (of metal halides, carbonyls and RuO₄), all four methods put the way from the gaseous precursor to the film too far uphill, by a mean 1.6 to 1.9 eV a molecule (47% to 57% of the mean size). Their spread doesn't show this error, and how it's shared among the steps is unknown.", "A random 162 steps were searched again on PET-MAD alone, about three times as hard and from another seed. In rev-vdW-DF2 its top was over 0.1 eV lower (about 14% of a typical barrier) in 24, and that much higher in 11. Only 10 of the lower ones were converged saddles that lead to the products, and those were at most 0.5 eV lower.", "As a test of the program alone, VASP made r²SCAN+rVV10 single points on the same structures for 1099 steps of smaller fragments without spin. Its barriers differed from our DFT code's by a mean 0.004 eV (0.6% of their mean size), and by at most 0.03."], "outcome": "The top is a saddle that was converged on DFT's forces, with a negative curvature along its mode. DFT relaxations from its two sides gave the structures before and after it. Those could stop at 0.05 eV/Å, so either may be a shelf and no true minimum.", "top_above_the_reactants_eV": {"r²SCAN+rVV10": 0.37, "optB88-vdW": 0.37, "RPBE": 0.41}, "reaction_energy_eV": {"rev-vdW-DF2": -0.28, "r²SCAN+rVV10": -0.26, "optB88-vdW": -0.28, "RPBE": -0.24, "range": "0.04 eV, 15% of their mean size (0.02 eV without RPBE)", "signs": "agree"}, "rates": {"about": "By transition-state theory, at kT/h over the highest in free energy of the top and the two sides, with no tunnelling, diffusion or count of equivalent paths. Where two fragments meet, a constant is per site, and is to be multiplied by both coverages. The adsorbate's atoms vibrate harmonically on a rigid slab, with imaginary modes and those under 50 cm⁻¹ raised to that, which understates the entropy of what is loosely bound.", "°C": [200, 300, 400], "forward": {"rev-vdW-DF2_zero_point_change_to_the_top_eV": -0.02, "rev-vdW-DF2_prefactor_over_the_top_at_300_°C_per_s": "3.8e+12", "log10_rate_constant_per_s": {"rev-vdW-DF2": [8.9, 9.5, 10.0], "r²SCAN+rVV10": [8.8, 9.5, 10.0], "optB88-vdW": [8.8, 9.4, 9.9], "RPBE": [8.3, 9.1, 9.6], "range": [0.6, 0.4, 0.4], "range_without_RPBE": [0.1, 0.1, 0.1]}}, "backward": {"rev-vdW-DF2_zero_point_change_to_the_top_eV": -0.03, "rev-vdW-DF2_prefactor_over_the_top_at_300_°C_per_s": "9.6e+12", "log10_rate_constant_per_s": {"rev-vdW-DF2": [6.5, 7.7, 8.5], "r²SCAN+rVV10": [6.6, 7.7, 8.5], "optB88-vdW": [6.4, 7.6, 8.4], "RPBE": [6.4, 7.6, 8.4], "range": [0.2, 0.1, 0.1], "range_without_RPBE": [0.2, 0.1, 0.1]}}}, "in_rev-vdW-DF2": {"apart": {"Mo((CH3)3CN)Cl*": "Mo to 4 Mo; N to 3 Mo; Cl to 1 Mo", "Mo((CH3)3CN)*": "Mo to 4 Mo; N to 3 Mo", "Cl*": "Cl to 3 Mo"}, "along_the_path": {"before": {"eV_against_the_top_on_the_structures_mesh": -0.24, "parting_Mo1–Cl16_Å": 2.73, "bonded": "Mo to 4 Mo; N to 2 Mo; Cl to 3 Mo"}, "top": {"eV_against_the_top_on_the_structures_mesh": 0.0, "parting_Mo1–Cl16_Å": 3.44, "bonded": "Mo to 4 Mo; N to 3 Mo; Cl to 2 Mo"}, "after": {"eV_against_the_top_on_the_structures_mesh": -0.14, "parting_Mo1–Cl16_Å": 3.86, "bonded": "Mo to 4 Mo; N to 3 Mo; Cl to 3 Mo"}}, "at_the_top": {"bonds_to_the_slab_Å": {"Mo1–Mo(s)": [2.42, 2.44, 2.74, 2.9], "N15–Mo(s)": [2.16, 2.21, 2.33], "Cl16–Mo(s)": [2.51, 2.55]}, "own_bonds_Å": {"Mo1–C2": 2.62, "C2–C6": 1.54, "C6–C7": 1.53, "C6–C11": 1.53, "Mo1–N15": 2.17, "C6–N15": 1.52}, "bader_charge_e": -1.28, "bader_charges_e": {"Mo1": 0.33, "C2": -0.06, "C6": 0.32, "C7": -0.01, "C11": 0.01, "N15": -1.22, "Cl16": -0.64}, "work_function_eV": {"clean": 4.84, "with_it": 3.76}, "d_band_centre_of_the_bonded_atoms_when_clean_eV": -0.21, "largest_move_of_a_slab_atom_Å": 0.13, "wavenumbers_cm-1": "55i 44 64 67 105 128 132 185 217 222 228 250 262 289 321 360 366 459 480 532 743 837 883 893 922 984 994 1130 1186 1201 1313 1330 1361 1406 1414 1420 1430 1444 1448 2809 2838 2872 2905 2948 2975 2987 2992 3001", "structure_Å": "Mo1 0.00 0.00 1.83; C2 1.55 -0.25 3.94; H3 0.72 0.49 4.06; H4 1.94 -0.41 4.95; H5 1.15 -1.24 3.60; C6 2.66 0.27 3.00; C7 3.86 -0.68 3.12; H8 4.68 -0.34 2.46; H9 3.58 -1.71 2.86; H10 4.25 -0.67 4.15; C11 3.04 1.69 3.40; H12 2.19 2.38 3.25; H13 3.88 2.06 2.79; H14 3.34 1.72 4.46; N15 2.14 0.25 1.57; Cl16 -3.12 1.41 2.17; Mo(s) -0.86 -1.36 0.01; Mo(s) -1.73 1.22 0.09; Mo(s) 1.92 -1.34 0.12; Mo(s) 0.95 1.36 0.07; Mo(s) 3.66 1.19 0.08; Mo(s) -4.56 1.28 0.07"}}, "doubts": ["Some of these results are doubtful; see the notes after them."], "notes_on_the_results": {"doubts": ["Mo((CH3)3CN)* has a ligand that touches its Mo only by another atom than the usual N, which is 3.47 Å away.", "Mo((CH3)3CN)* is 0.47 eV higher in rev-vdW-DF2 in the lowest pose found with no bond past the usual limit."]}, "run_times": ["a search for a fragment's poses with the learned potential PET-MAD (80 atoms): 523 s on 16 vCPUs (AMD EPYC).", "a search for a step's saddles with the learned potential PET-MAD (80 atoms): 1,074 s on 16 vCPUs (AMD EPYC).", "rev-vdW-DF2 search for a saddle and its ends in our DFT code, with the learned potential PET-MAD choosing the steps, 2 runs (80 atoms): 663 to 1,872 s each on 16 vCPUs (AMD EPYC).", "rev-vdW-DF2 relaxation of a slab in our DFT code (64 atoms): 29 s on 16 vCPUs (AMD EPYC).", "rev-vdW-DF2 single point on a slab in our DFT code, with a search for lower electronic states, 3 runs (64 to 80 atoms): 20 to 576 s each on 16 vCPUs (AMD EPYC).", "r²SCAN+rVV10 single point on a slab in our DFT code, with a search for lower electronic states, 2 runs (64 to 80 atoms): 166 to 229 s each on 16 vCPUs (AMD EPYC).", "optB88-vdW single point on a slab in our DFT code, with a search for lower electronic states, 2 runs (64 to 80 atoms): 41 to 85 s each on 16 vCPUs (AMD EPYC).", "RPBE single point on a slab in our DFT code, with a search for lower electronic states, 2 runs (64 to 80 atoms): 45 to 80 s each on 16 vCPUs (AMD EPYC).", "searches for saddles and their ends with a learned potential, and not DFT (80 atoms): 43 s on one shared H100.", "rev-vdW-DF2 force constants of an adsorbate by finite differences in our DFT code, 3 runs (80 atoms): 622 to 937 s each on 16 vCPUs (AMD EPYC)."]}